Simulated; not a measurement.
{"formula": "SrZn2Ge2", "space_group": "P4/nmm", "property": "Bader charges", "method": {"name": "r²SCAN, with Bader's analysis of the density", "program": "our DFT code", "known_error": "In our tests on over 100 crystals, our DFT code's and VASP's mean charges of an element differed by 0.01 e in the median, and by about 0.3 e at most, in perchlorates, where our DFT code's match a calculation with all the electrons."}, "notes": ["Sites are numbered by element in the order of the structure's list, and are given only where an element's atoms differ by 0.05 e or more.", "A Bader charge is not an oxidation state: in a salt it's usually smaller, and in an alloy it also counts how the atoms share the space.", "Our own script averages the atoms' charges, and gives any maximum of the density on a bond between two like atoms of a non-metal or metalloid to those atoms.", "Electrons between the atoms, as in an electride, count as an atom's unless the density has a maximum there."], "structure": {"origin_choice": 2, "cell": {"a": 4.361, "c": 10.622}, "sites": [["Sr", "2c", 0.25, 0.25, 0.2491], ["Zn", "2a", 0.75, 0.25, 0], ["Zn", "2c", 0.25, 0.25, 0.6328], ["Ge", "2b", 0.75, 0.25, 0.5], ["Ge", "2c", 0.25, 0.25, 0.8664]], "relaxed_in": "r²SCAN", "starting_structure": "a calculated one from the Alexandria database"}, "values": {"mean_charges_e": {"Sr": 1.39, "Zn": 0.08, "Ge": -0.77}, "charges_of_unlike_sites_e": {"Zn1": 0.15, "Zn2": 0.0, "Ge1": -0.56, "Ge2": -0.98}, "mean_basin_volumes_Å3": {"Sr": 18.9, "Zn": 16.7, "Ge": 24.4}}, "ground_state": {"method": "r²SCAN", "program": "our DFT code", "energy_above_hull_meV_per_atom": 0, "magnetic_order": "none"}, "run_times": {"this_property": ["Our DFT code, r²SCAN single point with Bader charges (10 atoms, 432 k-points): 38 s on 4 vCPUs (Intel Xeon)."]}}